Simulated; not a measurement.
{"formula": "YPd2Ga4", "space_group": "Pnma", "property": "plasma frequency and Fermi velocity", "method": {"name": "r²SCAN", "program": "The DFT code and BoltzTraP2 26.3.1", "known_error": "In our tests on 28 metals, its plasma frequencies missed the measured ones by 13% in the median and were mostly too high, most of all in the magnets Fe and FeSn, at 1.7 and 2.6 times the measured."}, "notes": ["BoltzTraP2 interpolated the bands from 1408 irreducible k-points. The sums over the Fermi surface are at 300 K, without spin–orbit coupling. The plasma frequency is Drude's, unscreened. All electrons are taken to have one mean free path λ, which isn't calculated. Correlations that make electrons heavier are left out."], "values": {"plasma_frequency_eV": 4.39, "rms_fermi_velocity_1e5_m_per_s": 6.18, "resistivity_times_mean_free_path_1e-16_ohm_m2": 16.7, "lowest_plasma_frequency_eV": 2.59, "highest_plasma_frequency_eV": 6.15, "resistivity_times_mean_free_path_along_best_axis_1e-16_ohm_m2": 8.79, "resistivity_times_mean_free_path_along_worst_axis_1e-16_ohm_m2": 40.1}, "structure": {"cell": {"a": 17.18, "b": 4.321, "c": 6.522}, "sites": [["Y", "4c", 0.1406, 0.25, 0.0069], ["Pd", "4c", 0.2158, 0.25, 0.5209], ["Pd", "4c", 0.4654, 0.25, 0.7444], ["Ga", "4c", 0.07, 0.25, 0.4802], ["Ga", "4c", 0.31, 0.25, 0.2192], ["Ga", "4c", 0.3162, 0.25, 0.8147], ["Ga", "4c", 0.4624, 0.25, 0.3373]], "relaxed_in": "r²SCAN", "starting_structure": "a calculated one from the Alexandria database"}, "ground_state": {"method": "r²SCAN", "program": "dft", "energy_above_hull_meV_per_atom": 11, "magnetic_order": "none"}, "notes_on_the_results": {"notes": ["The plasma frequency is 6.15 eV along b, 3.65 along c and 2.59 along a, with a root mean square of 4.39. On their own k-mesh, these sums have 0.33 states per eV and atom at the Fermi level.", "The resistivity times λ is 8.79 × 10⁻¹⁶ Ω m² along b, 24.2 along c and 40.1 along a, with a harmonic mean of 16.7."]}, "run_times": {"this_property": ["r²SCAN single point with band energies, 11 runs (28 atoms, 100 k-points): from 34 s (bands at 42 k-points) to 3.3 min (bands at 320 k-points) on 16 vCPUs, summing to 22 min.", "BoltzTraP2, band interpolation and Boltzmann transport, 5 runs (28 atoms, 14 bands): from 4 s (42 irreducible k-points) to 12 s (1,408 irreducible k-points) on 4 vCPUs (Intel Xeon), summing to 29 s.", "Together these used 5.8 vCPU-hours."]}}